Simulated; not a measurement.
{"formula": "KLiAgCl3", "space_group": "P2_1/m", "property": "refractive index and optical absorption", "method": {"name": "r²SCAN+rVV10 by independent particles, moved to HSE06's gap, without excitons, local fields, phonons or spin–orbit coupling", "program": "dft", "known_error": "In our tests on 54 crystals with direct gaps over 1.2 eV, it missed the refractive index measured below the gap by 3% on average, while Abbe numbers were about a quarter too high, and absorption near the edge was often only half the measured."}, "notes": ["The onsets rest on HSE06's gap, which is too narrow in such halides, and leave out excitons, which lower a real edge and so take back part of that error. In our tests on five, that gap lay from 1.5 eV under the measured edge of absorption to 0.3 above it.", "The remaining notes are on the crystal's structure and ground state.", "r²SCAN+rVV10 puts Cu's and Ag's filled d levels too high, so such a compound's gap is typically 1 to 2 eV too narrow, and can close."], "values": {"refractive_index_at_long_wavelengths": 1.72, "electronic_permittivity": 2.97, "refractive_index_at_589_nm": 1.75, "refractive_index_at_589_nm_by_polarisation": {"nearly perpendicular to the bc plane": 1.73, "at 9° from c": 1.75, "along b": 1.76}, "birefringence_at_long_wavelengths": 0.026, "birefringence_at_589_nm": 0.029, "abbe_number": 40, "onset_of_direct_absorption_at_1_per_μm_eV": 4.63, "onset_above_band_gap_eV": 0.28, "onset_of_direct_absorption_at_10_per_μm_eV": 6.15, "direct_absorption_at_589_nm_per_μm": 0, "efficiency_of_an_ideal_solar_cell_0.5_μm_thick_by_direct_absorption_percent": 0.0}, "structure": {"cell": {"a": 7.946, "b": 4.016, "c": 9.198, "beta": 108.89}, "sites": [["K", "2e", 0.2025, 0.25, 0.2426], ["Li", "2e", 0.1461, 0.25, 0.6263], ["Ag", "2e", 0.6335, 0.25, 0.0924], ["Cl", "2e", 0.122, 0.25, 0.8793], ["Cl", "2e", 0.5148, 0.25, 0.7863], ["Cl", "2e", 0.8149, 0.25, 0.4944]], "relaxed_in": "r²SCAN+rVV10", "starting_structure": "a calculated one from the Alexandria database"}, "ground_state": {"method": "r²SCAN+rVV10", "program": "dft", "energy_above_hull_meV_per_atom": 29, "magnetic_order": "none"}, "notes_on_the_results": {"notes": ["Every transition is moved up by 1.02 eV, which makes the least direct gap 4.35 eV, as in HSE06. That is also its band gap.", "The transition across r²SCAN+rVV10's least direct gap, at Γ, is weak: its Kane energy 2|p|²/m is 0.04 eV, as a mean over polarisations. The first transition at that point whose mean Kane energy is 1 eV or more lies 2.37 eV higher.", "Some polarisation reaches 1 per μm at 4.56 eV, and at 5.05 eV all of them do, a spread of 0.49 eV. The first polarisation lies at 31° from c and the last at 3° from a, 75° apart.", "Up to 11 eV, the mean ε₂, smoothed by 0.1 eV, has peaks of 3.8 at 8.5 eV and 4.0 at 9.3 eV."]}, "run_times": {"this_property": ["HSE06 single point with band energies (12 atoms, 30 k-points, bands at 7 k-points): 18 s on 16 vCPUs (Intel Xeon).", "r²SCAN+rVV10 single point with independent-particle optics (12 atoms, 60 k-points, 30-point k-mesh for the optics, 104 bands, k·p interpolation between the k-points): 80 s on 4 vCPUs (Intel Xeon).", "r²SCAN+rVV10 single point with independent-particle optics (12 atoms, 60 k-points, 1 k-point for the optics, 24 empty bands): 47 s on 4 vCPUs (Intel Xeon).", "Together these used 13 vCPU-minutes."]}}